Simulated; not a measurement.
{"formula": "CuFe2S3", "space_group": "Pnma", "property": "the elastic constants, and the bulk, shear and Young's moduli", "method": {"name": "small strains, starting from the crystal as relaxed in AM05", "program": "VASP 6.6.1", "run_in": "AM05", "as_run": ["VASP strained the relaxed crystal, in AM05."], "by_quantity": ["bulk modulus: AM05, Hill's mean"], "in_general": "The cell is strained slightly along each independent direction, its atoms are relaxed, and the elastic constants are read from the stresses, in the ground state's own method and magnetic order. The moduli are Hill's means for a dense polycrystal at 0 K. They say how a perfect crystal gives at first, and nothing of when it yields or breaks. Our DFT code, VASP or ABINIT gives the forces and stresses, and our own scripts fit the constants to them. Outside our DFT code they also relax the atoms, and they correct VASP's stress for its cutoff.", "caveats": ["The ground state's runs didn't search the filling of the open d or f shell, so a state of lower energy, perhaps with a gap, may have been missed."]}, "notes": ["VASP strained the relaxed crystal, in AM05."], "caution": "Some of these results are doubtful; see the notes after them.", "structure": {"cell": {"a": 5.885, "b": 9.638, "c": 6.287}, "sites": [["Cu", "4c", 0.251, 0.25, 0.0597], ["Fe", "8d", 0.1368, 0.099, 0.5463], ["S", "4c", 0.3611, 0.25, 0.4019], ["S", "8d", 0.1997, 0.5698, 0.3391]], "relaxed_in": "AM05", "starting_structure": "a measured one from the Crystallography Open Database"}, "values": {"bulk_modulus_in_GPa": 62, "shear_modulus_in_GPa": 30, "Young's_modulus_in_GPa": 77}, "notes_on_the_results": {"notes": ["Elastic constants in GPa (atoms relaxed under strains of about 2%, x along a and y in the plane of a and b): C₁₁ = 134, C₁₂ = 22.1, C₁₃ = 40.3, C₂₂ = 76.3, C₂₃ = 70.5, C₃₃ = 117, C₄₄ = 33.6, C₅₅ = 41.9, C₆₆ = 29.1.", "A polycrystal, by Hill's mean: bulk modulus 62.2 GPa, shear modulus 29.9 GPa, Young's modulus 77.3 GPa, Poisson's ratio 0.29.", "The constants are rough, as the moments change abruptly under strain.", "A strain moves atoms by up to 0.07 Å, so a constant may depend on the strain's size."], "on_the_method": {"caveats": ["The constants are rough, as the moments change abruptly under strain."]}}, "run_times": {"this_calculation": ["The learned potential PET-OMat, finite-difference Hessian to precondition DFT's relaxation, 8 runs (24 atoms): 10 to 18 s each on 4 vCPUs (AMD EPYC), summing to 2.1 min.", "VASP, AM05 relaxation in a fixed cell for the elastic constants, 8 runs (24 atoms, 540 k-points, spin-polarised): from 1.7 h (2 steps) to 7.8 h (7 steps) on 32 vCPUs, summing to 40 h.", "VASP, AM05 single point for the elastic constants (24 atoms, 540 k-points, spin-polarised): 38 min on 32 vCPUs (Intel Xeon).", "Together these used 1285 vCPU-hours."]}}